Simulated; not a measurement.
{"property": "hyperfine couplings of a paramagnetic defect, as ESR and ENDOR would see them", "host": "bixbyite Y₂O₃", "formula": "Y2O3", "defect": "an interstitial O next to an interstitial O", "symbol": "O_i–O_i", "charge": -1, "spin_S": "1/2", "method": "Every coupling is calculated by DFT, and not measured, in the plane-wave PAW program VASP 6.6.1 (a patched build), with the tensors as in Szász, Hornos, Marsman and Gali (Phys. Rev. B 88, 075202). Each is under its method's name: the screened hybrid HSE06; DD-PBE0, an unscreened hybrid with a share of 1/ε∞ = 0.267 of exact exchange (with ε∞ from r²SCAN in our DFT code); the meta-GGA r²SCAN; or the GGA PBEsol. With less exact exchange a trapped carrier tends to spread further. The cell has 160 sites, on r²SCAN's lattice from our DFT code, with the Γ point alone, a cutoff of 400 eV and the PAW files O and Y_sv. The starting structure and the spin came from an earlier search over sites, shapes and spins, in r²SCAN and HSE06 in our DFT code. HSE06 relaxed it at that spin, aiming at forces under 0.05 eV/Å. Each method was then made self-consistent at that one structure and spin, from HSE06's orbitals. The contact term includes VASP's perturbative term for the core's polarisation at O, which VASP finds with a GGA's potential in every method. It leaves out the frozen core's polarisation at Y. The calculation is scalar-relativistic, with no spin–orbit coupling, and so has no g shift and no orbital term. It has no vibrations either. Nuclear spins, moments and abundances are from EasySpin's table, after Stone (IAEA INDC(NDS)-0658 and 0650).", "lab_check": "For nuclei other than transition-metal guests' own, the method passed its check against 73 measured couplings of 45 centres: HSE06's median error in a coupling's size was 7%, with 65 within 30%. DD-PBE0's was 7%, r²SCAN's 10% and PBEsol's 19%. HSE06's median error in 16 measured quadrupole couplings' sizes was 8%, and 58 of 71 centres had the point group of their source's model. Signs weren't checked, and many of the measured values were read from abstracts or from others' tables. Another 8 measured centres have no finished calculation.", "known_error": "In tests in HSE06 on a few centres, the largest coupling of the atom with the most spin changed by up to 7% in a cell twice as large (5 centres, in SiC, AlN, Si₃N₄ and HfO₂), by up to 3% with a higher cutoff and finer grids (9 centres), and by under 1% when relaxed further (10). In the first two of those tests, weaker couplings changed by up to 11% and 6%. All of those were at the Γ point. For five more centres in smaller cells of InGaZnO₄, In₂O₃ and ZnO, three of them at a mean-value point, the higher cutoff and finer grids changed none by over 4%. In narrower gaps the spin reaches further, and the errors are larger: for Se⁺ in Si, in PBEsol, 512 sites on a mesh changed the nearest Si's coupling by about 20%, and a weaker one by over a factor of two. Each PAW file was tested on a few small radicals or free ions, against all-electron X2C in PySCF in the same functional, with the coupling's operator by our own code. Each isotope below has VASP's error in a for the worst test with s-like spin, and for the worst with pure p or d spin, whose a comes from polarisation alone, where there was such a test. Those errors are percentages of the all-electron HSE06 value, and a positive one lies on the side away from zero. With p or d spin, much of r²SCAN's and PBEsol's difference from HSE06 in a is this error in the core's treatment, so b and the atoms' spins compare the functionals more fairly. The field gradients weren't tested in that way. Quadrupole couplings of B, Zn, Ga, Ge and In may be somewhat off. Searching 61 defects again, with three times the random moves, found a lower state at 7 of their 183 stable charges (4%).", "definitions": "Couplings are for H = S·A·I, with the state's whole spin S, and include the sign of the isotope's magnetic moment. The isotropic part a is the contact term. The axial part b is half of the dipolar principal value of largest size, so an axial tensor has a + 2b along its axis and a − b across it. At g = 2, 28.0 MHz splits a line by 1 mT. Vzz is the electric field gradient's principal value of largest size, and η is |Vxx − Vyy|/|Vzz|. In the methods other than HSE06, b and Vzz are from the principal values whose axes lie nearest to HSE06's. An atom's spin is the net spin, in electrons, of all the space that is nearer to it than to any other atom, so a vacancy's is shared among its neighbours. The parts by angular momentum are those within its PAW sphere, which misses much of a diffuse orbital and can take in some of a neighbour's. Places are in Å from the defect's middle. They and the axes are in the Cartesian frame of the primitive cell below. A small v is a vacancy.", "notes": ["In the search this charge was never the lowest, at any Fermi level in the gap, so it would be seen only out of equilibrium, as after light or irradiation."], "structure_in_HSE06": {"in_words": "One O lies between the sites, with 6 O at 2.22 to 2.78 Å and 4 Y at 2.26 to 2.39 Å. One O lies 0.84 Å from a 4-fold site of O, with 1 O at 1.46 Å and 3 Y at 2.21 to 2.39 Å. Those two atoms are 5.63 Å apart. Of the host's other atoms, these have drawn apart: Y–O from 2.28 to 3.13 Å.", "atoms_as_element_x_y_z_spin": ["O -1.25 1.17 -1.55 0.00", "O 1.56 -2.20 1.99 0.57", "O -0.31 1.04 -0.44 0.00", "Y 0.37 2.61 -1.96 0.00", "O 1.97 -4.38 2.02 0.37", "Y -2.49 -0.64 -1.92 0.00", "Y 0.31 -3.44 3.40 -0.01", "Y 2.92 -3.05 0.39 -0.01", "Y 0.08 -0.75 0.95 0.01", "Y 2.85 -0.69 3.31 0.00", "Y -2.28 2.12 0.39 0.00", "O 4.19 -2.03 1.98 0.00", "O 1.56 -1.50 -0.58 0.00", "O 1.41 -1.91 4.64 0.00", "O -1.07 -1.94 2.50 0.00", "O 1.56 0.57 1.94 0.03", "O -3.73 0.51 -0.38 0.00", "O -3.45 0.95 -3.30 0.00", "O -1.31 3.40 -3.34 0.00", "O -0.95 3.82 -0.43 0.00", "O 1.48 0.94 -2.99 0.00"]}, "spin_on_all_atoms_by_element": {"HSE06": {"O": 1.0, "Y": 0.0}, "DD-PBE0": {"O": 1.0, "Y": 0.0}, "r²SCAN": {"O": 1.0, "Y": 0.0}, "PBEsol": {"O": 0.99, "Y": 0.01}}, "isotopes": {"¹⁷O": {"I": "5/2", "γ/2π_MHz/T": -5.774, "Q_barn": -0.0256, "natural_abundance_percent": 0.038, "tests_on_radicals": {"with s-like spin": {"all_electron_a_in_HSE06_MHz": -275, "VASP's_error_percent": {"HSE06": 3, "r²SCAN": 15, "PBEsol": 6}}, "with pure p spin": {"all_electron_a_in_HSE06_MHz": -58.8, "VASP's_error_percent": {"HSE06": 5, "r²SCAN": 69, "PBEsol": 19}}, "VASP's_error_in_b_in_HSE06_percent": 2}}, "⁸⁹Y": {"I": "1/2", "γ/2π_MHz/T": -2.095, "natural_abundance_percent": 100.0, "tests_on_radicals": {"with pure d spin": "none", "with s-like spin": {"all_electron_a_in_HSE06_MHz": -782, "VASP's_error_percent": {"HSE06": 3, "r²SCAN": 4, "PBEsol": 3}}, "VASP's_error_in_b_in_HSE06_percent": 8}}}, "about_the_shells": "No symmetry was imposed on the runs. The approximate point group has those of the crystal's operations that keep the nearby atoms within 0.07 Å (0.2 Å in a flexible network, if its bonds match), and the main spins and their couplings within 15%, in HSE06 or on a mesh if one was run. Spins and tensors are averaged over it, since the supercell and its k-point often have less symmetry than the defect. Where they split like nuclei by more than that, the group found is too low. A shell is the nuclei of one element that lie about as far from the defect's middle and whose principal values match within about 5% of the largest, by symmetry or by chance. Its values are their mean, and its place, neighbours and axis are those of one of them. Only the defect's own atoms, those with the most spin and the most strongly coupled are given, and none that lies nearly as close to the defect's image in the next cell. The values are for one frozen structure, whose spin can be gathered on fewer atoms than ESR finds. A real centre that hops or tunnels between like distortions shows their average, and one on another of the host's sites may differ.", "approximate_point_group": "C1", "shells": [{"nucleus": "¹⁷O", "count": 1, "role": "the defect's own and the one with the most spin in HSE06", "place_Å": "1.56 -2.20 1.99", "neighbours": "1 O at 2.22 Å and 4 Y at 2.26 to 2.39 Å", "spin_on_each_atom": {"HSE06": 0.571, "DD-PBE0": 0.579, "r²SCAN": 0.534, "PBEsol": 0.479}, "spin_in_its_sphere_in_HSE06": {"s": 0.012, "p": 0.479}, "isotropic_a_MHz": {"HSE06": -63.4, "DD-PBE0": -64.0, "r²SCAN": -89.9, "PBEsol": -42.9}, "core's_part_of_a_in_HSE06_MHz": 76.2, "axial_b_MHz": {"HSE06": -89.5, "DD-PBE0": -90.8, "r²SCAN": -84.3, "PBEsol": -73.1}, "principal_values_in_HSE06_MHz": [-242, 26.6, 25.5], "axis_of_b_in_HSE06": "-0.24 0.97 -0.07", "quadrupole_coupling_eQVzz/h_MHz": {"HSE06": -10.9, "DD-PBE0": -11.0, "r²SCAN": -9.98, "PBEsol": -8.64}, "η_in_HSE06": 0.09}, {"nucleus": "¹⁷O", "count": 1, "role": "the defect's own", "place_Å": "-0.31 1.04 -0.44", "from_the_nearest_atom_with_the_most_spin_Å": 4.46, "neighbours": "1 O at 1.46 Å and 3 Y at 2.29 to 2.40 Å", "spin_on_each_atom": {"HSE06": 0.003, "DD-PBE0": 0.002, "r²SCAN": 0.005, "PBEsol": 0.008}, "spin_in_its_sphere_in_HSE06": {"p": 0.002}, "isotropic_a_MHz": {"HSE06": -1.25, "DD-PBE0": -1.25, "r²SCAN": -1.57, "PBEsol": -1.34}, "core's_part_of_a_in_HSE06_MHz": 0.41, "axial_b_MHz": {"HSE06": -0.53, "DD-PBE0": -0.49, "r²SCAN": -0.88, "PBEsol": -1.39}, "principal_values_in_HSE06_MHz": [-2.3, -0.8, -0.66], "axis_of_b_in_HSE06": "0.18 0.92 -0.35", "quadrupole_coupling_eQVzz/h_MHz": {"HSE06": -18.6, "DD-PBE0": -18.7, "r²SCAN": -18.5, "PBEsol": -17.6}, "η_in_HSE06": 0.08}, {"nucleus": "¹⁷O", "count": 1, "role": "the defect's own", "place_Å": "-1.25 1.17 -1.55", "from_the_nearest_atom_with_the_most_spin_Å": 5.63, "neighbours": "1 O at 1.46 Å and 3 Y at 2.21 to 2.39 Å", "spin_on_each_atom": {"HSE06": 0.0, "DD-PBE0": 0.0, "r²SCAN": 0.001, "PBEsol": 0.003}, "isotropic_a_MHz": {"HSE06": -0.03, "DD-PBE0": -0.03, "r²SCAN": -0.14, "PBEsol": -0.08}, "core's_part_of_a_in_HSE06_MHz": 0.06, "axial_b_MHz": {"HSE06": -0.16, "DD-PBE0": -0.15, "r²SCAN": -0.31, "PBEsol": -0.58}, "principal_values_in_HSE06_MHz": [-0.35, 0.18, 0.09], "axis_of_b_in_HSE06": "-0.15 0.82 -0.56", "quadrupole_coupling_eQVzz/h_MHz": {"HSE06": -18.3, "DD-PBE0": -18.4, "r²SCAN": -18.2, "PBEsol": -17.3}, "η_in_HSE06": 0.04}, {"nucleus": "¹⁷O", "count": 1, "place_Å": "1.97 -4.38 2.02", "from_the_nearest_atom_with_the_most_spin_Å": 2.22, "neighbours": "1 O at 2.22 Å and 4 Y at 2.26 to 2.36 Å", "spin_on_each_atom": {"HSE06": 0.372, "DD-PBE0": 0.369, "r²SCAN": 0.371, "PBEsol": 0.364}, "spin_in_its_sphere_in_HSE06": {"s": 0.011, "p": 0.32}, "isotropic_a_MHz": {"HSE06": -71.2, "DD-PBE0": -72.4, "r²SCAN": -84.2, "PBEsol": -49.4}, "core's_part_of_a_in_HSE06_MHz": 51.5, "axial_b_MHz": {"HSE06": -60.0, "DD-PBE0": -59.7, "r²SCAN": -59.4, "PBEsol": -55.8}, "principal_values_in_HSE06_MHz": [-191, -11.6, -10.9], "axis_of_b_in_HSE06": "-0.16 0.99 0.03", "quadrupole_coupling_eQVzz/h_MHz": {"HSE06": -5.96, "DD-PBE0": -5.92, "r²SCAN": -5.74, "PBEsol": -5.46}, "η_in_HSE06": 0.23}, {"nucleus": "¹⁷O", "count": 1, "place_Å": "1.56 0.57 1.94", "from_the_nearest_atom_with_the_most_spin_Å": 2.78, "neighbours": "4 Y at 2.22 to 2.29 Å", "spin_on_each_atom": {"HSE06": 0.027, "DD-PBE0": 0.026, "r²SCAN": 0.035, "PBEsol": 0.044}, "spin_in_its_sphere_in_HSE06": {"s": 0.001, "p": 0.024}, "isotropic_a_MHz": {"HSE06": -5.16, "DD-PBE0": -5.19, "r²SCAN": -7.04, "PBEsol": -3.8}, "core's_part_of_a_in_HSE06_MHz": 3.93, "axial_b_MHz": {"HSE06": -4.87, "DD-PBE0": -4.72, "r²SCAN": -6.05, "PBEsol": -6.91}, "principal_values_in_HSE06_MHz": [-14.9, -0.31, -0.28], "axis_of_b_in_HSE06": "-0.10 0.99 -0.06", "quadrupole_coupling_eQVzz/h_MHz": {"HSE06": -0.76, "DD-PBE0": -0.77, "r²SCAN": -0.8, "PBEsol": -0.77}, "η_in_HSE06": 0.73}, {"nucleus": "⁸⁹Y", "count": 1, "place_Å": "0.08 -0.75 0.95", "from_the_nearest_atom_with_the_most_spin_Å": 2.31, "neighbours": "7 O at 2.22 to 2.47 Å", "spin_on_each_atom": {"HSE06": 0.009, "DD-PBE0": 0.009, "r²SCAN": 0.009, "PBEsol": 0.01}, "spin_in_its_sphere_in_HSE06": {"s": 0.001, "p": 0.009, "d": 0.01, "f": 0.003}, "isotropic_a_MHz": {"HSE06": -7.56, "DD-PBE0": -7.94, "r²SCAN": -6.35, "PBEsol": -3.68}, "axial_b_MHz": {"HSE06": -2.42, "DD-PBE0": -2.44, "r²SCAN": -2.46, "PBEsol": -2.38}, "principal_values_in_HSE06_MHz": [-12.4, -5.18, -5.11], "axis_of_b_in_HSE06": "-0.60 0.62 -0.50"}, {"nucleus": "⁸⁹Y", "count": 1, "place_Å": "2.92 -3.05 0.39", "from_the_nearest_atom_with_the_most_spin_Å": 2.26, "neighbours": "7 O at 2.26 to 2.36 Å", "spin_on_each_atom": {"HSE06": -0.009, "DD-PBE0": -0.009, "r²SCAN": -0.007, "PBEsol": -0.005}, "spin_in_its_sphere_in_HSE06": {"s": -0.002, "p": -0.004, "d": -0.01, "f": 0.001}, "isotropic_a_MHz": {"HSE06": 8.8, "DD-PBE0": 8.96, "r²SCAN": 7.43, "PBEsol": 6.22}, "axial_b_MHz": {"HSE06": -0.48, "DD-PBE0": -0.47, "r²SCAN": -0.54, "PBEsol": -0.62}, "principal_values_in_HSE06_MHz": [9.57, 8.98, 7.84], "axis_of_b_in_HSE06": "-0.45 0.87 0.19"}, {"nucleus": "⁸⁹Y", "count": 1, "place_Å": "0.31 -3.44 3.40", "from_the_nearest_atom_with_the_most_spin_Å": 2.26, "neighbours": "7 O at 2.23 to 2.37 Å", "spin_on_each_atom": {"HSE06": -0.009, "DD-PBE0": -0.009, "r²SCAN": -0.007, "PBEsol": -0.005}, "spin_in_its_sphere_in_HSE06": {"s": -0.002, "p": -0.004, "d": -0.009, "f": 0.001}, "isotropic_a_MHz": {"HSE06": 8.72, "DD-PBE0": 8.94, "r²SCAN": 6.72, "PBEsol": 5.17}, "axial_b_MHz": {"HSE06": -0.48, "DD-PBE0": -0.48, "r²SCAN": -0.52, "PBEsol": -0.58}, "principal_values_in_HSE06_MHz": [9.49, 8.93, 7.76], "axis_of_b_in_HSE06": "-0.01 0.95 -0.30"}], "agreement_between_methods": {"about": "Each is against HSE06. The overlap is 1 − Σ|s − s′|/Σ(|s| + |s′|) over all atoms, and is 1 where their spins are the same. The counts and the mean are over the shells above that have a principal value of 5 MHz or more in HSE06, and the mean is of the changes' sizes, in the principal value whose axis lies nearest to that of HSE06's largest. DD-PBE0 has nearly HSE06's share of exact exchange in this host, so their agreement is little test.", "DD-PBE0": {"overlap_of_the_atoms'_spins": 0.99, "shells_with_the_same_sign_of_a": "6 of 6", "same_strongest_shell": true, "mean_change_in_the_largest_principal_value_percent": 2}, "r²SCAN": {"overlap_of_the_atoms'_spins": 0.96, "shells_with_the_same_sign_of_a": "6 of 6", "same_strongest_shell": true, "mean_change_in_the_largest_principal_value_percent": 14}, "PBEsol": {"overlap_of_the_atoms'_spins": 0.9, "shells_with_the_same_sign_of_a": "6 of 6", "same_strongest_shell": true, "mean_change_in_the_largest_principal_value_percent": 26}}, "host_crystal": {"space_group": "Ia-3", "primitive_cell_Å": ["5.3045 5.3045 5.3045", "5.3045 -5.3045 -5.3045", "-5.3045 5.3045 -5.3045"], "supercell_matrix": [[-1, 1, 0], [0, -1, 1], [1, 2, 1]], "nearest_image_Å": 15}, "run_times": ["a rough start in PBEsol or PBEsol+U, an HSE06 relaxation, and the couplings in HSE06 and then in the three other methods, in VASP (162 atoms): 11,062 s on 32 vCPUs (Intel Xeon)."]}